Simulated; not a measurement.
{"formula": "Ba2NiPt", "space_group": "R3m", "property": "magnetic moments under pressure", "method": {"name": "r²SCAN+rVV10, from cells of slightly less and more volume with the shape and atoms relaxed, at 0 K", "program": "dft", "known_error": "In our tests of r²SCAN on three strongly magnetic metals, the net moment's fall with pressure was within 12% of the measured one in two of them, but three times too small in YFe₂, and in 29 crystals whose d ln m/d ln V was 1 or more, another meta-GGA found no magnetic order in half, and typically differed by a factor of two in the rest."}, "notes": ["Its molecules, chains or layers are only weakly bound to one another, so the modulus, and any slope per GPa, is rough.", "The values leave out spin–orbit coupling."], "caution": "The crystal's structure or ground state is in some doubt; see the notes after the results.", "structure": {"cell": {"a": 4.339, "c": 25.281}, "sites": [["Ba", "3a", 0, 0, 0], ["Ba", "3a", 0, 0, 0.1633], ["Ni", "3a", 0, 0, 0.4148], ["Pt", "3a", 0, 0, 0.7485]], "relaxed_in": "r²SCAN+rVV10", "starting_structure": "a calculated one from the Alexandria database"}, "values": {"log_moment_slope_with_log_volume": -0.5, "hydrostatic_bulk_modulus_GPa": 21.4}, "ground_state": {"method": "r²SCAN+rVV10", "program": "dft", "energy_above_hull_meV_per_atom": 88, "magnetic_order": "ferromagnetic", "kind_of_order_is_decided_in_this_method": false}, "notes_on_the_results": {"notes": ["With 2% less and more volume (steps of 0.02 in ln V), and the shape and atoms relaxed, in the same magnetic order, the pressure changes by +0.45 and −0.40 GPa, which is a bulk modulus of 21.4 GPa. Each 1% of volume changes a by 0.17% and c by 0.66%.", "The integral of the spin density's size, which is 0.22 μB per atom, changes by +1.11% when squeezed and by −0.90% when stretched, so d ln m/d ln V is −0.50. The net moment changes by −0.026 and +0.028 μB per formula unit.", "The remaining notes are on the crystal's structure and ground state.", "The magnetic order is undecided, since the lowest states are too close to rank with confidence. DFT often gives a metal weak moments that the real one lacks, so this one's may not be real."]}, "run_times": {"this_property": ["r²SCAN+rVV10 relaxation in a fixed cell, 5 runs (4 atoms, 1,728 k-points, spin-polarised): from 44 s (1 step) to 1.9 min (3 steps) on 16 vCPUs, summing to 7.5 min."]}}